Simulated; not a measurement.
{"formula": "ZrNb3O6", "space_group": "R-3", "property": "Seebeck coefficient against doping and temperature", "of": {"carriers": "electrons"}, "method": {"name": "Boltzmann equation at a constant relaxation time, on HSE06's bands with spin–orbit coupling, as our own script fitted them to its levels and r²SCAN's", "program": "The DFT code and BoltzTraP2 26.3.1"}, "notes": ["BoltzTraP2 interpolated the bands from 98 k-points that symmetry leaves distinct, and misses further points near the edges by about 1 meV.", "Each mass is that of one parabolic band with as many electrons and the same conductivity or Seebeck coefficient.", "The values without an axis are for grains of all orientations side by side.", "While one sign of carrier conducts, the coefficient depends on how the relaxation time changes with energy, and not on its length. The second set of values has scattering in proportion to the density of states, which in doped crystals missed measurements by more, nearly always falling short, and sometimes had the wrong sign.", "The highest power factor is sought among the dopings of 10¹⁷ to 10²¹ per cm³ that give the coefficient the carriers' own sign, and leave the Fermi level within 0.5 eV of the gap.", "Doping only moves the Fermi level in the static crystal's bands, which is crude at 10²¹ per cm³. Phonon drag and polarons are left out, and whether the crystal can be so doped or so heated isn't calculated.", "The remaining notes are on the crystal's structure and ground state.", "The gap in r²SCAN is typically 20 to 30% too narrow, by our tests."], "caution": "Some of these results are doubtful; see the notes after them.", "values": {"net_doping_per_cm3": [1e+18, 1e+19, 1e+20, 1e+21], "seebeck_coefficient_microvolt_per_K": {"300 K": [-713, -515, -317, -123], "600 K": [-752, -553, -354, -149], "900 K": [-760, -562, -363, -155]}, "seebeck_coefficient_with_scattering_by_density_of_states_microvolt_per_K": {"300 K": [-678, -480, -286, -118], "600 K": [-747, -549, -351, -153], "900 K": [-763, -564, -366, -161]}, "seebeck_coefficient_by_axis_microvolt_per_K": {"a": {"300 K": [-709, -511, -314, -121], "600 K": [-750, -552, -353, -148], "900 K": [-760, -562, -362, -155]}, "c": {"300 K": [-722, -524, -326, -130], "600 K": [-755, -556, -357, -150], "900 K": [-761, -563, -364, -155]}}, "conductivity_over_relaxation_time_1e18_per_ohm_m_s": {"300 K": [0.0081, 0.081, 0.79, 6.8], "600 K": [0.0058, 0.058, 0.58, 5.1], "900 K": [0.0045, 0.045, 0.44, 3.9]}, "conductivity_over_relaxation_time_by_axis_1e18_per_ohm_m_s": {"a": {"300 K": [0.0087, 0.087, 0.85, 7.2], "600 K": [0.0061, 0.061, 0.61, 5.4], "900 K": [0.0047, 0.047, 0.47, 4.1]}, "c": {"300 K": [0.0069, 0.069, 0.68, 6.2], "600 K": [0.0052, 0.052, 0.52, 4.7], "900 K": [0.0041, 0.04, 0.4, 3.6]}}, "undoped_seebeck_coefficient_microvolt_per_K": {"900 K": 266}, "undoped_seebeck_coefficient_with_scattering_by_density_of_states_microvolt_per_K": {"900 K": 623}, "undoped_seebeck_coefficient_by_axis_microvolt_per_K": {"a": {"900 K": 392}, "c": {"900 K": -260}}, "undoped_conductivity_over_relaxation_time_1e18_per_ohm_m_s": {"900 K": 5.4e-05}, "undoped_conductivity_over_relaxation_time_by_axis_1e18_per_ohm_m_s": {"a": {"900 K": 6.6e-05}, "c": {"900 K": 3.1e-05}}, "undoped_carriers_of_each_sign_per_cm3": {"900 K": 4600000000000000.0}, "fermi_level_above_the_conduction_band_bottom_eV": {"300 K": [-0.16, -0.1, -0.04, 0.04], "600 K": [-0.37, -0.25, -0.13, 0.01], "900 K": [-0.58, -0.41, -0.22, -0.03]}, "conductivity_mass_in_electron_masses": {"300 K": [3.5, 3.5, 3.5, 4.1], "600 K": [4.8, 4.8, 4.9, 5.5], "900 K": [6.3, 6.3, 6.3, 7.1]}, "seebeck_mass_in_electron_masses": {"300 K": [5.5, 5.5, 5.4, 4.7], "600 K": [3.7, 3.7, 3.6, 3.0], "900 K": [2.6, 2.6, 2.6, 2.1]}, "highest_power_factor_over_relaxation_time_1e10_W_per_m_K2_s": {"300 K": 12, "600 K": 12, "900 K": 10}, "doping_at_that_power_factor_per_cm3": {"300 K": 5e+20, "600 K": 6e+20, "900 K": 6e+20}, "seebeck_coefficient_at_that_power_factor_microvolt_per_K": {"300 K": -184, "600 K": -195, "900 K": -202}, "gap_of_these_bands_eV": 1.93}, "structure": {"cell": {"a": 8.179, "c": 14.559}, "sites": [["Zr", "6c", 0, 0, 0.2232], ["Nb", "18f", 0.0217, 0.2094, 0.4224], ["O", "18f", 0.0219, 0.2042, 0.6722], ["O", "18f", 0.0799, 0.503, 0.8302]], "relaxed_in": "r²SCAN", "starting_structure": "a guess, made by putting other elements into another crystal's structure, and relaxing or resizing it with learned potentials"}, "ground_state": {"method": "r²SCAN", "program": "dft", "energy_above_hull_meV_per_atom": 0, "magnetic_order": "none"}, "notes_on_the_results": {"notes": ["The bands are r²SCAN's, corrected by a fit to HSE06's own levels at 36 k-points. Near the edges the fit misses a point that is left out of it by about 6 meV, on average.", "The bands have a gap of 1.93 eV, against a gap of 1.22 eV in r²SCAN with spin–orbit coupling.", "Within 0.3 eV of their bottom, the conduction bands have minima at the zone-boundary point k = (0, 0.5, 1) (3 valleys). Here k is in the reciprocal axes of the conventional cell. Valleys with a barrier of under 15 meV between them count as one.", "The undoped values hang on the gap, and the coefficient above all on the assumption that electrons and holes have the same relaxation time. At 900 K they hold only for a perfect crystal, since a real one's defects can outnumber so few carriers. At 900 K the coefficient can be tens of μV/K off, since the sums count no state over 18 kT from the Fermi level. At 300 and 600 K the gap is too wide for the sums to give them."], "on_the_method": {"known_error": "In our only tests with gaps over 1 eV in r²SCAN, on three oxides and TiCoSb, whose gaps reach 2.2 eV, it fell short of all 14 measured coefficients, typically by a third."}}, "run_times": {"this_property": ["r²SCAN+SOC single point with band energies, 4 runs (20 atoms, 50 k-points): from 15 s (bands at 6 k-points) to 41 s (bands at 77 k-points) on 16 vCPUs (AMD EPYC), summing to 1.7 min.", "Gaussian-process model of a hybrid's correction to the bands, 3 runs: 1 s each on 4 vCPUs (AMD EPYC), summing to 3 s.", "HSE06+SOC single point with band energies, 5 runs (20 atoms, 3×3×3 k-mesh, bands at 6 k-points, light settings): 1.8 to 2.3 min each on 32 vCPUs (AMD EPYC), summing to 9.8 min.", "BoltzTraP2, band interpolation and Boltzmann transport (20 atoms, 12 bands, 98 irreducible k-points): 4 s on 4 vCPUs (AMD EPYC).", "BoltzTraP2, band interpolation and search for valleys (20 atoms, 12 bands, 98 irreducible k-points): 2 s on 4 vCPUs (AMD EPYC).", "Together these used 5.7 vCPU-hours."]}}